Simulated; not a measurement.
{"property": "core-level binding energies and their shifts (XPS)", "surface": "hydroxylated α-Al₂O₃(0001), with 15.3 bridging OH per nm²", "species": "Hf(OtBu)4 (tetrakis(tert-butoxo)hafnium), adsorbed whole. Its Hf is bonded to 1 O of the surface. It accepts 4 hydrogen bonds.", "structure_from": "r²SCAN+rVV10 in our DFT code relaxed it, after a search with a learned potential. It's the lowest structure found in which the adsorbate stays whole, and its reactions, which may lead lower, weren't searched for. In that functional it lies at -1.79 eV from the clean slab and the free adsorbate.", "series": ["Core levels after adsorption of compounds of Hf on hydroxylated α-Al₂O₃(0001), with 15.3 bridging OH per nm², changing the ligands", "Core levels after adsorption of the compounds M(OtBu)4 on hydroxylated α-Al₂O₃(0001), with 15.3 bridging OH per nm², changing the central atom M", "Core levels after adsorption of Hf(OtBu)4 on hydroxylated crystalline oxides, changing the oxide", "Core levels after adsorption of Hf(OtBu)4 on the metals, nitrides and oxides that meet in selective deposition, changing the surface"], "slab": "The slab was cut from the bulk crystal, with 4 Al–O₃–Al layers, of which the lowest is held. Each outer Al was replaced by three H. Its back is bare and relaxed. Here its cell has 49 Al, 88 O, 57 H, Hf and 16 C in all, on 1.37 nm², which makes 0.73 of the added species per nm².", "definition": "A binding energy is the energy that takes one electron out of that atom's core shell, with the other electrons relaxed and the nuclei held, as in the main line of an X-ray photoelectron spectrum (XPS). It counts from the clean face's vacuum level, with the substrate's own lines held where they are on the clean face, as spectra are aligned in practice. A measured spectrum counts from the sample's Fermi level, and so lies several eV lower, so it's the distances between the lines here, the substrate's included, that compare with one. A shift is this line less the other, so that a positive one is a higher binding energy. Its initial-state part is the change in the depth of the shell's Kohn–Sham level without a hole, and its final-state part is the rest, which is negative where the hole is better screened. Satellites, multiplets and vibrations are left out.", "method": "Plane-wave PAW DFT in VASP 6.6.1, in r²SCAN, HSE06 and PBEsol, all on that one structure, with a cutoff of 450 eV, real-space projectors, Gaussian smearing of 0.05 eV, the Γ point, and the Coulomb kernel cut off across the vacuum. The PAW files are Al_GW, O, H, Hf_sv_GW and C. Each energy is the difference of two self-consistent total energies, with and without the hole (ΔSCF). The hole is spherical and has no spin, and the rest of the core is frozen. The runs have no spin. The electron leaves the slab. Our own classical correction turns the thin slab, with a hole in every cell, into a thick solid with one hole. It treats the hole as a charge in a layered dielectric (after Komsa and Pasquarello, Phys. Rev. Lett. 110, 095505, 2013), whose permittivity is the slab's own answer to a field in r²SCAN. With a hole the bands' fillings are held, with few or no empty bands, so VASP's warnings of too few bands and of their order are expected. The energy is minimised until a step gains under 3 meV, or for at most 16 steps (twice, if those still gain over 30), in PBEsol from the ground state's orbitals, and then in each other functional from the last one's. That aims at the state which grows out of the ground state, though where the hole pulls an empty level down, electrons can drift into it. Charges are Bader's, from critic2, and count the hole's own. They're only a rough guide to a shift, since a hole makes its atom's basin swell, and the border between two atoms of one element moves easily. So a species' gain of Bader electrons overstates what the hole draws from the slab, most of all where its atom is bonded to the surface. A bond here is a distance within about 0.4 Å of the sum of two covalent radii.", "scale": "The calculation gives only differences, so each functional is made to match one measured line of each element, which no shift depends on: Hf 4f7/2 at 14.2 eV from the Fermi level in hafnium (as given by the X-Ray Data Booklet), with HSE06 made to match r²SCAN on HfCl4 gas instead; O 1s at 539.9 eV in H2O gas (as given by Ozaki et al., 2016); C 1s at 290.84 eV in CH4 gas (as given by Wang and Chong, 2025); Al 2p3/2 at 72.7 eV from the Fermi level in aluminium (as given by Preobrajenski et al., 2021), with HSE06 made to match r²SCAN on AlCl3 gas instead. ", "known_errors": "Our lab check was on OH, water and small molecules on oxides, half of them on TiO₂. r²SCAN missed 14 measured shifts between two lines of one element in one sample by 0.30 eV on average, or 11% of their mean size (HSE06 by 0.31 eV and PBEsol by 0.29 eV), and by 1.1 at most, and had the right sign in 14 of the 14 of 0.2 eV or more. It missed 4 distances between lines of unlike elements by 0.34 eV on average, or 0.16% (HSE06 by 0.26 eV and PBEsol by 0.53 eV), and by 0.5 at most. That met our own marks. It had no case like this one, with such a species on this sort of substrate, so these values' errors may be larger. A transition metal's own line in a compound is less sure: r²SCAN missed 6 measured shifts of Ti, Cr, Fe and Co between gases by 0.45 eV on average, or 18% (HSE06 by 0.30 eV). The scale of Hf and Al is set in a metallic crystal, and carries over to other materials less well. On such scales r²SCAN's binding energies of gases were off from measurements by -0.1 to +0.1 eV for Sn, -1.2 to -0.3 eV for Ti, -1.1 to -0.3 eV for Cr, +0.3 to +0.4 eV for Fe and +0.2 to +0.9 eV for Co (at most 0.3%), and no other element was tested. A distance between such a line and another element's has that error too, and shifts between like compounds should be surer. On the molecules by which we chose the PAW files, r²SCAN's shifts differed on average from those of all-electron PySCF, whose whole core relaxes, by 0.04 eV for Hf (2%; 3 molecules; 0.25 eV in the final-state part alone), 0.03 eV for O (2%; 8 molecules; 0.05 eV in the final-state part alone), 0.05 eV for C (1%; 10 molecules; 0.03 eV in the final-state part alone) and 0.15 eV for Al (6%; 6 molecules; 0.09 eV in the final-state part alone). In tests on a few insulators and semiconductors, a line moved by 0.03 eV on average and 0.16 at most with the holes twice as far apart, at the same coverage (21 holes, in PBEsol); by 0.03 eV on average and 0.10 at most with a thicker slab (9 holes, in PBEsol); by 0.01 eV on average and 0.08 at most with a finer k-mesh (15 holes, in PBEsol); by 0.03 eV on average and 0.13 at most with a cutoff of 600 eV and exact projectors (9 holes, in r²SCAN). Between our thin slabs of one compound, the distance of the substrate's own lines from each other varies by up to about 0.4 eV (0.7 in SrTiO₃). No shift of a surface species from a free molecule was checked against measurements, and such a one also has the error of the face's vacuum level. The lines are for this coverage, and include the field of the species in the other cells. In three PBEsol tests outside metals, a quarter of the coverage moved a line by 0.14 to 0.37 eV, or 14 to 27% of the species' change to the vacuum level. A line also depends on its structure: bonds 0.02 Å shorter moved one molecule's Hf 4f by 0.22 eV.", "substrate": {"about": "Its own lines are of a hole on one atom near the clean slab's middle, which is only 4 Å under its outermost atoms, moved by their initial-state shifts to the mean of that element's atoms there.", "binding_energy_eV": {"Al 2p3/2": {"r²SCAN": 77.52, "HSE06": 77.42, "PBEsol": 77.28}, "O 1s": {"r²SCAN": 534.24, "HSE06": 534.16, "PBEsol": 534.34}}, "standard_deviation_of_those_atoms'_levels_in_r²SCAN_eV": {"Al": 0.13, "O": 0.04}, "electronic_permittivity_in_the_slab's_middle_in_r²SCAN": 3.1, "change_of_the_vacuum_level_from_the_clean_face's_in_r²SCAN_eV": 0.35}, "lines": [{"line": "Hf 4f7/2", "atom": "Hf1", "which_is": "Hf in Hf(OtBu)4, bonded to 4 O, and to O of the surface", "atoms_like_it_with_itself": 1, "bond_lengths_ang": {"O": [1.96, 1.96, 2.06, 2.06], "surface O": [2.14]}, "height_over_the_clean_face's_outermost_heavy_atom_ang": 2.4, "binding_energy_eV": {"r²SCAN": 20.59, "HSE06": 20.62, "PBEsol": 20.23}, "shifts": [{"from": "free Hf(OtBu)4's Hf bonded to 4 O", "eV": {"r²SCAN": -0.49, "HSE06": -0.47, "PBEsol": -0.54}, "initial-state_part_in_r²SCAN_eV": 0.35, "final-state_part_in_r²SCAN_eV": -0.84}], "in_r²SCAN": {"bader_charge_without_and_with_the_hole_e": [2.62, 2.74], "species'_gain_of_bader_electrons_with_the_hole": 0.19, "correction_for_the_hole's_images_already_included_eV": 2.58}}, {"line": "O 1s", "atom": "O2", "which_is": "O in Hf(OtBu)4, bonded to C and Hf", "atoms_like_it_with_itself": 4, "bond_lengths_ang": {"C": [1.43], "Hf": [2.06]}, "hydrogen_bonds": ["accepted from O, 2.03 Å from the H", "accepted from O, 1.72 Å from the H"], "height_over_the_clean_face's_outermost_heavy_atom_ang": 2.4, "binding_energy_eV": {"r²SCAN": 534.71, "HSE06": 534.66, "PBEsol": 534.88}, "shifts": [{"from": "the substrate's own line", "eV": {"r²SCAN": 0.47, "HSE06": 0.5, "PBEsol": 0.54}, "initial-state_part_in_r²SCAN_eV": 0.69, "final-state_part_in_r²SCAN_eV": -0.22}, {"from": "free Hf(OtBu)4's O bonded to C and Hf", "eV": {"r²SCAN": -1.51, "HSE06": -1.54, "PBEsol": -1.47}, "initial-state_part_in_r²SCAN_eV": -0.68, "final-state_part_in_r²SCAN_eV": -0.83}], "in_r²SCAN": {"bader_charge_without_and_with_the_hole_e": [-1.25, -0.74], "species'_gain_of_bader_electrons_with_the_hole": 0.13, "range_of_the_like_atoms'_initial-state_shifts_from_this_one_eV": [-0.09, 0.21], "correction_for_the_hole's_images_already_included_eV": 2.57}}, {"line": "C 1s", "atom": "C3", "which_is": "C in Hf(OtBu)4, bonded to O and 3 C", "atoms_like_it_with_itself": 4, "bond_lengths_ang": {"O": [1.43], "C": [1.53, 1.53, 1.53]}, "height_over_the_clean_face's_outermost_heavy_atom_ang": 3.3, "binding_energy_eV": {"r²SCAN": 290.42, "HSE06": 290.47, "PBEsol": 290.5}, "shifts": [{"from": "free Hf(OtBu)4's C bonded to O and 3 C", "eV": {"r²SCAN": -1.34, "HSE06": -1.39, "PBEsol": -1.35}, "initial-state_part_in_r²SCAN_eV": -0.52, "final-state_part_in_r²SCAN_eV": -0.82}], "in_r²SCAN": {"bader_charge_without_and_with_the_hole_e": [0.59, -0.51], "species'_gain_of_bader_electrons_with_the_hole": 0.1, "range_of_the_like_atoms'_initial-state_shifts_from_this_one_eV": [-0.1, 0.18], "correction_for_the_hole's_images_already_included_eV": 2.62}}, {"line": "C 1s", "atom": "C4", "which_is": "C in Hf(OtBu)4, bonded to 3 H and C", "atoms_like_it_with_itself": 12, "bond_lengths_ang": {"H": [1.09, 1.09, 1.09], "C": [1.53]}, "height_over_the_clean_face's_outermost_heavy_atom_ang": 3.4, "binding_energy_eV": {"r²SCAN": 288.63, "HSE06": 288.64, "PBEsol": 288.65}, "shifts": [{"from": "free Hf(OtBu)4's C bonded to 3 H and C", "eV": {"r²SCAN": -1.4, "HSE06": -1.41, "PBEsol": -1.41}, "initial-state_part_in_r²SCAN_eV": -0.49, "final-state_part_in_r²SCAN_eV": -0.91}], "in_r²SCAN": {"bader_charge_without_and_with_the_hole_e": [0.02, -1.14], "species'_gain_of_bader_electrons_with_the_hole": 0.09, "range_of_the_like_atoms'_initial-state_shifts_from_this_one_eV": [-0.26, 0.16], "correction_for_the_hole's_images_already_included_eV": 2.63}}, {"line": "O 1s", "atom": "O5", "which_is": "surface O bonded to H and Al, and to Hf of the species", "atoms_like_it_with_itself": 1, "bond_lengths_ang": {"H": [0.99], "Al": [1.93], "species Hf": [2.14]}, "hydrogen_bonds": ["donated to O, 1.94 Å from the H", "donated to O, 2.06 Å from the H"], "height_over_the_clean_face's_outermost_heavy_atom_ang": 0.2, "binding_energy_eV": {"r²SCAN": 536.25, "HSE06": 536.22, "PBEsol": 536.19}, "shifts": [{"from": "the substrate's own line", "eV": {"r²SCAN": 2.01, "HSE06": 2.07, "PBEsol": 1.85}, "initial-state_part_in_r²SCAN_eV": 1.87, "final-state_part_in_r²SCAN_eV": 0.14}], "in_r²SCAN": {"bader_charge_without_and_with_the_hole_e": [-1.46, null], "correction_for_the_hole's_images_already_included_eV": 2.43}}], "agreement_of_the_functionals": {"shifts_whose_sign_they_agree_on": 6, "shifts_whose_sign_they_disagree_on": 0, "their_mean_span": "0.08 eV, or 6% of the shifts' mean size"}, "clean_face's_top_atoms'_binding_energies_in_r²SCAN_eV": ["O bonded to H and 2 Al, 0.0 Å deep: 535.89", "O bonded to 4 Al, 2.2 Å deep: 534.48"], "structure": {"about": "In Å, with z along the outward normal. The atoms with lines are numbered, and the rest of the species and the slab's nearest atoms follow.", "cell_ang": [[12.576, 0.0, 0.0], [-6.288, 10.891, 0.0], [0.0, 0.0, 23.0]], "atoms": ["Hf1 0.00 0.00 0.00", "O2 -2.01 0.45 0.02", "C3 -2.99 1.01 0.91", "C4 2.45 2.89 1.04", "O5 -0.01 0.03 -2.14", "C 3.09 -2.49 0.64", "C 2.98 -1.00 0.94", "C 4.35 -0.35 0.71", "C 2.53 -0.78 2.38", "O 2.01 -0.42 0.05", "H 3.76 -2.98 1.35", "H 2.11 -2.95 0.70", "H 3.49 -2.63 -0.37", "H 4.69 -0.55 -0.31", "H 5.08 -0.77 1.41", "H 4.31 0.73 0.86", "H 2.50 0.29 2.61", "H 3.22 -1.25 3.08", "H 1.54 -1.20 2.53", "C 0.96 2.90 1.37", "C 0.33 4.20 0.87", "C 0.75 2.79 2.88", "O 0.33 1.79 0.74", "H 2.62 2.89 -0.04", "H 2.94 3.77 1.47", "H 2.92 2.00 1.46", "H 0.90 5.05 1.23", "H 0.30 4.25 -0.22", "H -0.70 4.30 1.23", "H 1.27 3.61 3.40", "H -0.31 2.85 3.13", "H 1.14 1.85 3.26", "C -2.42 -2.93 0.95", "C -0.96 -2.88 1.39", "C -0.87 -2.75 2.91", "C -0.26 -4.18 0.97", "O -0.32 -1.77 0.78", "H -2.93 -3.80 1.37", "H -2.94 -2.03 1.28", "H -2.50 -2.97 -0.14", "H -1.32 -1.81 3.25", "H 0.17 -2.77 3.23", "H -1.40 -3.57 3.40", "H -0.84 -5.04 1.29", "H -0.12 -4.24 -0.11", "H 0.73 -4.25 1.43", "C -4.36 0.38 0.65", "C -2.56 0.74 2.35", "C -3.07 2.52 0.67", "H -5.09 0.77 1.36", "H -4.70 0.63 -0.36", "H -4.32 -0.70 0.77", "H -3.24 1.23 3.06", "H -1.55 1.12 2.53", "H -2.57 -0.33 2.55", "H -3.74 2.99 1.39", "H -3.46 2.70 -0.33", "H -2.08 2.96 0.75", "H 0.74 0.65 -2.37", "H -2.59 -0.11 -1.50", "H 2.74 0.28 -1.48", "Al 0.26 -1.51 -3.27", "H 1.95 -1.66 -1.51", "H 1.02 2.85 -1.48", "H -0.54 -2.83 -1.49", "H -1.77 1.79 -1.49", "H 5.08 -0.89 -2.38", "H -1.67 -4.81 -1.49", "H -3.92 2.24 -2.41", "H 2.82 -6.34 -1.52", "H 3.98 -4.46 -1.55", "O -4.66 1.61 -2.40", "Al -1.62 0.59 -3.64", "H -5.01 -1.32 -1.54", "O 4.34 -1.52 -2.39", "H -3.03 -2.42 -2.35", "H 2.15 4.89 -1.53", "H -7.07 1.36 -1.50", "O 0.73 -4.62 -2.37", "H 5.96 -5.57 -2.33", "O 3.43 3.16 -2.36", "O 3.60 -4.18 -2.39"]}, "run_times": ["the ground state of a slab in VASP, in PBEsol and then r²SCAN and then HSE06, with its answer to a field (211 atoms): 2,734 s on 16 vCPUs (Intel Xeon).", "a core hole of a slab in VASP, in PBEsol and then r²SCAN and then HSE06, 5 runs (211 atoms): 1,538 to 1,969 s each on 16 vCPUs (AMD EPYC, Intel Xeon)."]}